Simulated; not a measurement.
{"formula": "MgPu2I6", "space_group": "C2/m", "property": "band gap", "method": {"name": "HSE06, without phonons or spin–orbit coupling", "program": "dft", "known_error": "We have no test on such magnets, and in our tests on four magnetic dioxides of actinides HSE06 missed the measured gap by 0.3 eV on average."}, "notes": ["The least direct gap is taken within one spin.", "HSE06's band edges were sought on its k-mesh, at points where the ground state's bands lie at or near their edges, and where its own levels pointed to a narrower gap. So a place that symmetry doesn't fix is usually taken from those bands, and is only rough.", "Spin–orbit coupling, which is left out, splits a partly filled f shell, and may change this gap markedly.", "Coordinates of k are in the reciprocal axes of the conventional cell.", "The remaining notes are on the crystal's structure and ground state.", "A partly filled 5f shell has several states in r²SCAN, and a calculation can end in one that is up to 0.1 eV per atom above the lowest, with another gap and another ranking of the magnetic orders. In our tests, r²SCAN put plutonium's dihalides, Pu₂Cl₅ and Pu₂Br₅ 50 to 150 meV per atom below mixtures of the metal and the trihalide. That is doubtful, since a study of the phase diagram of Pu and PuCl₃ found no lower chloride (Los Alamos report LADC-5728).", "r²SCAN puts the filled 5f levels of plutonium too high and the empty ones too low, so the real gap may be much wider than r²SCAN's, as it was by 1.5 to 2 eV in our tests of three dioxides.", "r²SCAN+rVV10 can choose the wrong magnetic order, or give one to a crystal that really has none."], "caution": "The crystal's structure or ground state is in some doubt; see the notes after the results.", "structure": {"cell": {"a": 16.496, "b": 4.175, "c": 10.385, "beta": 108.24}, "sites": [["Mg", "2a", 0, 0, 0], ["Pu", "4i", 0.3205, 0, 0.6419], ["I", "4i", 0.0258, 0, 0.2963], ["I", "4i", 0.3194, 0, 0.3386], ["I", "4i", 0.3705, 0, 0.971]], "relaxed_in": "r²SCAN+rVV10", "starting_structure": "a calculated one from the Alexandria database"}, "values": {"band_gap_eV": 1.0, "gap_type": "indirect", "valence_top_at": "near k = (0.6, 0.2, −0.4)", "conduction_bottom_at": "zone-boundary point k = (0.5, 0.5, −0.5)", "least_direct_gap_eV": 1.1, "least_direct_gap_at": "near k = (0.6, 0.2, −0.4)", "band_gap_with_spin_orbit_eV": null}, "ground_state": {"method": "r²SCAN+rVV10", "program": "dft", "energy_above_hull_meV_per_atom": 35, "band_gap_eV": 0.17, "band_gap_with_spin_orbit_eV": 0.15, "magnetic_order": "ferromagnetic", "kind_of_order_is_decided_in_this_method": false}, "notes_on_the_results": {"notes": ["Both edges belong to the majority spin.", "HSE06 with spin–orbit coupling isn't set up here for magnets. The change that the coupling makes in r²SCAN+rVV10 would leave a gap of 0.98 eV, but what it does to this partly filled shell there needn't hold in HSE06.", "The remaining notes are on the crystal's structure and ground state.", "The ground state's moments on plutonium are the spins alone, without the orbital moments that spin–orbit coupling brings. The real moments on plutonium, and their order, may be quite different, or they may vanish.", "The magnetic order is undecided, since the lowest states are too close to rank with confidence."]}, "run_times": {"this_property": ["HSE06 single point with band energies, 2 runs (9 atoms, 25 k-points, bands at 13 k-points, spin-polarised): 12 to 16 min each on 16 vCPUs (Intel Xeon).", "PBEsol+U single point, 2 runs (9 atoms, 10 k-points, spin-polarised): 20 to 56 s each on 4 vCPUs (Intel Xeon).", "PBEsol+U search for the lowest filling of the orbitals (9 atoms, 10 k-points, spin-polarised, light settings): 3.2 min on 4 vCPUs (Intel Xeon).", "Together these used 7.7 vCPU-hours."]}}